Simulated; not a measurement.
{"material": "amorphous Al₅₄Ba₂₅Si₁₆Sr₅ oxide", "nominal_atomic_percent": {"Al": 22.22, "Ba": 10.29, "O": 58.85, "Si": 6.58, "Sr": 2.06}, "how_its_cells_were_made": "The learned potential PET-MAD-S 1.6 cooled 6 melts of about 99 atoms (starting temperature 3300 to 4200 K) at 73 to 93 K/ps, with its pressure corrected to DFT's, to 45% of their starting temperature, and then to 300 K in a few ps. VASP, in r²SCAN+rVV10 without spin, then relaxed each glass's atoms and volume at 0 K. Springs kept the hot anions from pairing. So fast a quench leaves more disorder than a real glass has, and the composition may really crystallise or unmix.", "cell": "Number 2 of 6. One cell's values scatter about the glass's.", "atoms_in_the_cell": {"Al": 22, "Ba": 10, "O": 57, "Si": 6, "Sr": 2}, "structure": {"method": "A learned potential's quench, last relaxed in r²SCAN+rVV10 by our DFT code.", "cubic_cell_side_angstrom": 11.161, "positions_angstrom": {"Al": [[10.12, 3.62, 2.23], [11.16, 5.31, 7.88], [2.11, 7.34, 7.98], [1.11, 2.14, 3.54], [10.34, 4.43, 5.18], [3.29, 8.41, 5.75], [9.81, 6.56, 3.24], [9.54, 4.94, 10.39], [5.15, 4.12, 10.11], [10.87, 7.59, 6.11], [3.34, 7.31, 10.72], [1.17, 2.58, 0.51], [0.49, 7.07, 0.84], [2.67, 0.43, 0.96], [4.41, 10.99, 7.33], [0.24, 2.64, 9.07], [10.34, 0.42, 9.78], [2.53, 4.68, 9.61], [5.14, 8.28, 8.48], [7.07, 2.95, 0.27], [8.72, 0.73, 1.13], [3.03, 1.87, 9.32]], "Ba": [[2.37, 5.7, 3.12], [9.0, 8.43, 10.12], [8.05, 2.6, 8.29], [0.62, 9.66, 3.15], [4.72, 2.37, 2.56], [0.87, 10.96, 6.77], [9.04, 1.07, 4.37], [7.47, 9.13, 6.01], [3.1, 3.52, 6.32], [5.72, 10.89, 10.65]], "O": [[3.69, 5.6, 10.5], [9.03, 10.43, 2.13], [3.76, 3.48, 9.12], [1.45, 1.3, 1.93], [5.65, 9.87, 7.91], [8.66, 7.83, 2.95], [2.85, 1.86, 11.1], [2.25, 7.21, 0.89], [4.15, 11.14, 1.69], [6.43, 1.85, 4.2], [7.1, 1.43, 1.12], [9.6, 1.96, 2.0], [8.86, 0.08, 10.61], [10.29, 4.16, 8.95], [7.17, 8.77, 1.06], [0.54, 0.78, 4.49], [10.21, 9.11, 5.61], [6.68, 5.74, 4.92], [8.2, 5.98, 9.8], [9.16, 5.08, 2.57], [5.84, 5.19, 8.94], [3.28, 10.07, 6.38], [8.67, 3.88, 5.38], [2.7, 8.44, 4.08], [1.27, 3.72, 10.22], [5.82, 4.17, 0.68], [7.81, 5.33, 7.27], [3.88, 0.46, 8.86], [10.54, 6.19, 11.01], [8.65, 3.7, 0.05], [6.27, 3.4, 6.29], [0.08, 1.62, 10.63], [5.11, 7.96, 5.27], [4.78, 1.25, 6.31], [10.33, 6.25, 4.92], [6.78, 7.57, 8.29], [0.07, 8.72, 0.31], [0.56, 3.84, 1.55], [10.86, 3.34, 3.91], [2.12, 10.27, 0.0], [0.15, 7.02, 2.53], [1.68, 2.05, 8.21], [1.93, 8.15, 9.57], [10.26, 1.39, 8.32], [6.98, 9.76, 3.6], [4.0, 5.56, 5.14], [0.1, 10.11, 9.34], [1.73, 5.65, 8.37], [6.17, 2.57, 9.96], [7.4, 0.91, 6.46], [10.49, 6.9, 7.69], [3.78, 7.63, 7.55], [5.16, 6.62, 2.97], [2.56, 3.03, 3.89], [0.27, 4.3, 6.5], [1.49, 7.84, 6.43], [4.68, 8.26, 10.2]], "Si": [[7.94, 9.22, 2.43], [7.12, 6.01, 8.58], [6.21, 1.76, 5.77], [1.09, 9.35, 10.39], [7.32, 4.6, 5.88], [5.2, 6.46, 4.59]], "Sr": [[4.72, 9.12, 2.91], [7.03, 6.14, 1.56]]}}, "density": {"method": "The volume that VASP's r²SCAN+rVV10 gave after the learned potential's quench.", "known_error": "It was 4% from the measured density (root mean square) in 45 oxide glasses and dense films.", "g_per_cm3": 3.85}, "thermal_conductivity": {"method": "Calculated by the harmonic theory of Allen and Feldman, in r²SCAN+rVV10 without spin, by our plane-wave PAW DFT code. That relaxed the cell's atoms again at its volume, to 0.003 eV/Å, and found its force constants by perturbation theory, at 500 eV and Γ. They were interpolated to 4×4×4 wavevectors, with the long-ranged forces of the Born charges. A mode's diffusivity sums its couplings to the others by the heat flux, and we gave that sum's delta function a Gaussian's standard deviation of 1.3 meV, which is four spacings of the lower half of the modes. The modes have Bose–Einstein statistics, and the structure is frozen at every temperature. Anharmonicity, the long free paths of sound waves, any electrons' heat and a film's interfaces are left out.", "known_error": "It usually reads low, and it failed its check on films. For about 55 bulk oxide glasses at room temperature, it gave a median 0.8 of the measured value, and 0.65 to 1.1 for eight in ten. About a quarter of those were measured as diffusivities, which we multiplied by our own heat capacities. For 19 oxide and nitride films the median was 0.8 too, but that range was 0.5 to 1.6, and it predicted the changes between one laboratory's films no better than assuming none. In–Zn and In–Ga–Zn oxides read 0.45 to 0.75, and no oxide of Hf or Zr could be checked. Other temperatures are nearly unchecked, and the cold values can be much lower still, as Si₃N₄'s was at 100 K.", "at_300_k_w_per_m_k": 0.73, "along_x_y_and_z_at_300_k_w_per_m_k": [0.727, 0.822, 0.641], "by_temperature_w_per_m_k": {"100 K": 0.364, "150 K": 0.505, "200 K": 0.605, "250 K": 0.678, "300 K": 0.73, "400 K": 0.798, "500 K": 0.837, "600 K": 0.861}}, "dielectric_response": {"method": "Perturbation theory in r²SCAN+rVV10 by our DFT code, on a shifted 2×2×2 mesh, with the ions' part from the harmonic modes at Γ. One soft mode can dominate that part in a cell.", "known_error": "These weren't themselves checked against measurements. In 356 oxide cells both constants were a median 2% above those of a method in VASP, whose static constant erred by about 25% against measured oxides. That one was 1.6 to 1.8 times too high for five of nine films with much La or Zr, and only 0.4 to 0.6 of the four highest measured constants, those of Nb₂O₅, SrTa₂O₆, LaLuO₃ and a bismuth borate.", "electronic_dielectric_constant": 2.84, "static_dielectric_constant": 10.5, "mean_born_charges_e": {"Al": 2.6, "Ba": 2.62, "O": -1.87, "Si": 3.05, "Sr": 2.43}}, "run_times": ["r²SCAN+rVV10 relaxation, perturbation theory with a field and Allen–Feldman sums in our DFT code (97 atoms): 422 s on 16 vCPUs (AMD EPYC)."]}